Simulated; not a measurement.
{"material": "amorphous SiO₂/largely crystalline HfO₂ with an oxide layer of 75% Cs and 25% Mg", "family": "dipole layers between amorphous silica and largely crystalline hafnia", "design": {"dopant": "Cs", "codopant": "Mg", "share": 25}, "added_cations_1e14_per_cm2": {"Cs": 5.44, "Mg": 1.81}, "method": "Learned potentials made this structure. NEP89 quenched the two films, and PET-MAD relaxed them, and then, with every mass set to 25 u, melted the middle of the stack at 5000 K, held it at 3200 K for 4.5 ps, cooled it to 1400 K in 9 ps and then to 100 K, and relaxed it. r²SCAN at 500 eV (PAW, Γ point, dipole correction) then relaxed it for up to 12 steps, towards 0.12 eV/Å. Atoms tagged 0 stayed where the potentials put them, and those tagged 2 moved as one body. The undoped stacks' and crystalline oxides' values were calculated beforehand in the DFT code, with the same PAW files. A threshold shift is the vacuum step of a blank, which is the same stack with a layer of HfO₂, less this stack's.", "check_against_measurements": "This method missed its check: for six elements, differences between mean shifts were 0.32 V off, where 0.25 was allowed and predicting no change gives 0.44. That supports a large change's direction, and not its size. The other quantities are unchecked. No measured shift was compared for Cs.", "limits": "There is no silicon channel, gate metal or fixed charge, and the layer was put at the interface by hand. The potentials have no explicit long-range electrostatics. PET-MAD's energies favour large dipoles more than r²SCAN's do, so it probably exaggerates differences between layers. The slab's free faces can set its gap. The melt's height is fixed by an assumed volume for each oxide, which the added thickness mostly repeats.", "note": "This is one small glass. Its step scatters from glass to glass by 0.6 to 1.2 V, depending on the layer, so only the mean of many is a prediction. A state's shares are as the DFT code divides it among the atoms, and another division would give other shares.", "zero_of_the_shifts": "The blank only adds HfO₂ to HfO₂, which should shift nothing, yet its vacuum step lies 0.26 ± 0.05 V from that of the stack with no layer, for an unknown cause. So the zero of these shifts is unsure by about that much, and those from the blank were mostly more negative than the measured ones.", "threshold_shift_of_all_cells_V": {"mean": -1.752, "standard_error": 0.116, "cells": 122, "mean_from_the_stack_with_no_layer": -1.481}, "r2SCAN": {"vacuum_step_hafnia_less_silica_eV": 1.27, "slab_gap_eV": 2.705, "highest_filled_state_shares": {"O": 0.94, "Si": 0.0, "Hf": 0.05, "Cs": 0.01, "Mg": 0.0}, "lowest_empty_state_shares": {"O": 0.71, "Si": 0.25, "Hf": 0.0, "Cs": 0.04, "Mg": 0.0}, "threshold_shift_V": -2.966, "largest_force_left_eV_per_angstrom": 0.109, "dopants": {"Cs": {"effective_coordination_number": 5.93, "oxygen_bond_angstrom": 3.107, "share_of_its_oxygens_on_Si": 0.47, "share_of_its_oxygens_on_Hf": 0.53}, "Mg": {"effective_coordination_number": 3.71, "oxygen_bond_angstrom": 1.935, "share_of_its_oxygens_on_Si": 0.12, "share_of_its_oxygens_on_Hf": 0.88}}, "Si_O_Si_bridges": 47, "oxygens_on_one_Si": 2, "O_O_bonds": 0}, "structure_from_the_learned_potentials": {"cell_angstrom": [10.5, 10.5, 30.0], "elements": "O O O O O Si Si O O O O O O O Si O O Si O O O Si Si Si Si O O Si O O O Si O Si O O O O O O O Si O O O Si O Si O O Si Si O O Si O Si O O Si Si O O O Si O Si O O Si O Si O O O O Hf Hf O Hf Hf O O O O O O O O Hf O O Hf Hf O Hf O Hf Hf O O O Hf O Hf Hf O Hf O Hf O O O O Hf O Hf Hf O Hf O Hf O Hf O O O O O O O O O O O O O O O Hf Hf Hf O O Cs O O Mg O Cs O Mg Cs Cs Cs O Cs", "tags": "0001000011000001111000010111010011111001001001101011111011010011100111102112122122111112222121222111112112221121221212221112111222121122212121121111111111111", "positions_angstrom": [[8.595, 2.858, 5.244], [7.49, 2.323, 7.554], [4.572, 2.184, 7.838], [4.503, 6.277, 12.028], [8.938, 7.068, 8.495], [7.246, 3.088, 6.145], [4.482, 1.883, 6.249], [7.182, 4.684, 6.427], [7.966, 3.008, 11.724], [4.985, 10.488, 9.307], [0.291, 10.341, 7.908], [3.583, 8.041, 5.792], [9.866, 8.601, 6.202], [5.073, 6.066, 6.356], [10.054, 2.414, 5.846], [10.049, 4.643, 11.621], [1.967, 5.495, 12.093], [5.036, 1.589, 9.263], [3.954, 2.169, 10.334], [5.875, 2.416, 5.565], [7.478, 7.368, 6.394], [3.532, 6.531, 6.396], [8.811, 2.454, 8.476], [4.588, 7.908, 11.764], [6.568, 6.095, 6.931], [8.922, 3.747, 9.406], [2.625, 10.026, 10.582], [4.071, 2.154, 11.946], [2.935, 6.519, 7.917], [3.414, 4.889, 9.981], [10.207, 0.818, 5.508], [3.209, 9.513, 6.38], [3.764, 3.706, 12.374], [10.225, 8.833, 11.704], [0.825, 9.759, 12.414], [3.039, 1.093, 12.581], [9.018, 1.152, 9.401], [2.65, 5.409, 5.582], [6.499, 6.269, 8.552], [6.444, 2.076, 9.916], [4.184, 0.282, 6.004], [2.167, 3.931, 6.123], [0.984, 5.672, 9.647], [8.343, 9.506, 8.021], [10.048, 2.59, 7.456], [7.682, 6.8, 9.537], [5.594, 1.856, 12.401], [9.527, 10.202, 8.918], [7.864, 5.671, 10.707], [0.786, 3.398, 5.42], [3.465, 5.106, 11.592], [2.462, 9.965, 12.74], [9.989, 9.407, 10.212], [4.379, 8.131, 10.168], [0.632, 5.81, 11.235], [2.064, 4.099, 7.758], [3.682, 9.49, 9.525], [2.346, 10.024, 14.363], [1.741, 9.798, 5.784], [8.63, 4.252, 10.909], [8.673, 8.107, 7.226], [3.147, 9.31, 7.982], [0.15, 7.281, 11.598], [6.001, 8.519, 12.359], [7.364, 9.08, 11.66], [3.262, 2.797, 5.718], [2.335, 5.307, 8.828], [7.395, 8.207, 10.282], [7.376, 0.206, 11.512], [6.924, 1.763, 11.459], [8.768, 8.814, 12.462], [0.245, 10.005, 6.318], [3.924, 2.754, 24.689], [3.434, 8.632, 12.612], [7.699, 2.082, 14.49], [1.483, 2.754, 24.75], [0.968, 9.721, 19.235], [2.632, 4.503, 24.324], [9.132, 8.003, 22.736], [3.508, 7.234, 18.433], [0.044, 6.252, 23.226], [9.173, 9.758, 24.686], [5.197, 6.359, 21.051], [10.325, 9.554, 21.075], [7.524, 7.01, 19.564], [5.054, 9.965, 21.105], [1.986, 0.782, 19.997], [9.172, 2.757, 24.688], [6.731, 2.755, 24.743], [2.631, 1.003, 24.323], [6.412, 1.006, 22.925], [0.047, 6.163, 20.999], [7.878, 4.505, 24.317], [4.36, 4.522, 20.566], [1.482, 9.751, 24.749], [0.045, 2.755, 23.22], [9.135, 1.011, 22.732], [2.309, 1.963, 17.965], [3.789, 1.094, 20.676], [9.799, 0.665, 19.083], [2.729, 2.699, 16.301], [2.856, 5.507, 19.55], [2.631, 8.002, 24.326], [4.176, 1.641, 18.748], [1.179, 4.362, 20.493], [5.293, 6.255, 23.216], [6.408, 4.506, 22.926], [7.879, 8.004, 24.318], [5.019, 8.566, 18.803], [7.832, 2.983, 16.129], [3.884, 1.006, 22.738], [8.66, 4.55, 18.747], [6.732, 6.256, 24.741], [3.925, 9.758, 24.695], [9.286, 7.689, 20.43], [3.883, 8.009, 22.739], [5.932, 8.223, 20.419], [7.881, 1.006, 24.315], [1.16, 1.004, 22.934], [0.047, 9.753, 23.219], [9.622, 2.6, 16.893], [9.466, 2.786, 18.908], [5.177, 2.621, 21.101], [5.294, 2.755, 23.217], [7.796, 2.026, 19.976], [10.371, 2.92, 20.989], [1.634, 0.09, 17.41], [1.158, 4.506, 22.938], [1.484, 6.252, 24.756], [3.927, 6.255, 24.692], [10.075, 8.223, 18.747], [6.732, 9.756, 24.744], [5.137, 6.29, 17.658], [5.729, 4.202, 19.149], [9.129, 4.511, 22.733], [3.88, 4.509, 22.736], [9.173, 6.254, 24.697], [0.972, 3.458, 18.683], [1.16, 7.999, 22.937], [8.715, 0.498, 20.751], [5.293, 9.756, 23.22], [6.876, 5.501, 18.225], [7.296, 4.94, 16.343], [6.409, 8.006, 22.927], [4.942, 0.904, 15.327], [2.36, 8.431, 19.556], [2.75, 3.203, 20.796], [6.076, 2.303, 19.072], [6.774, 1.918, 17.318], [0.462, 1.956, 14.376], [2.589, 7.58, 16.748], [2.189, 9.298, 16.071], [8.041, 9.686, 17.009], [0.201, 5.707, 16.807], [4.341, 5.186, 15.244], [7.711, 9.316, 20.542], [1.193, 2.043, 10.161]]}, "structure_after_r2SCAN": {"cell_angstrom": [10.5, 10.5, 30.0], "elements": "O O O O O Si Si O O O O O O O Si O O Si O O O Si Si Si Si O O Si O O O Si O Si O O O O O O O Si O O O Si O Si O O Si Si O O Si O Si O O Si Si O O O Si O Si O O Si O Si O O O O Hf Hf O Hf Hf O O O O O O O O Hf O O Hf Hf O Hf O Hf Hf O O O Hf O Hf Hf O Hf O Hf O O O O Hf O Hf Hf O Hf O Hf O Hf O O O O O O O O O O O O O O O Hf Hf Hf O O Cs O O Mg O Cs O Mg Cs Cs Cs O Cs", "tags": "0001000011000001111000010111010011111001001001101011111011010011100111102112122122111112222121222111112112221121221212221112111222121122212121121111111111111", "positions_angstrom": [[8.595, 2.858, 5.244], [7.49, 2.323, 7.554], [4.572, 2.184, 7.838], [4.39, 6.377, 12.1], [8.938, 7.068, 8.495], [7.246, 3.088, 6.145], [4.482, 1.883, 6.249], [7.182, 4.684, 6.427], [7.94, 3.006, 11.692], [4.942, 10.509, 9.346], [0.291, 10.341, 7.908], [3.583, 8.041, 5.792], [9.866, 8.601, 6.202], [5.073, 6.066, 6.356], [10.054, 2.414, 5.846], [9.999, 4.705, 11.604], [1.906, 5.504, 12.105], [4.959, 1.607, 9.297], [3.88, 2.182, 10.377], [5.875, 2.416, 5.565], [7.478, 7.368, 6.394], [3.532, 6.531, 6.396], [8.811, 2.454, 8.476], [4.491, 8.011, 11.833], [6.568, 6.095, 6.931], [8.905, 3.753, 9.402], [2.452, 10.171, 10.394], [4.027, 2.171, 11.997], [2.935, 6.519, 7.917], [3.398, 4.936, 10.016], [10.207, 0.818, 5.508], [3.209, 9.513, 6.38], [3.738, 3.739, 12.398], [10.236, 8.886, 11.742], [0.829, 9.772, 12.535], [3.002, 1.107, 12.67], [9.0, 1.15, 9.387], [2.65, 5.409, 5.582], [6.499, 6.269, 8.552], [6.378, 2.115, 9.912], [4.184, 0.282, 6.004], [2.167, 3.931, 6.123], [0.974, 5.683, 9.633], [8.343, 9.506, 8.021], [10.048, 2.59, 7.456], [7.67, 6.814, 9.541], [5.565, 1.866, 12.405], [9.527, 10.202, 8.918], [7.817, 5.678, 10.699], [0.786, 3.398, 5.42], [3.423, 5.152, 11.639], [2.394, 10.054, 13.072], [9.99, 9.48, 10.255], [4.239, 8.21, 10.248], [0.603, 5.847, 11.218], [2.064, 4.099, 7.758], [3.588, 9.559, 9.529], [2.274, 10.145, 14.648], [1.741, 9.798, 5.784], [8.593, 4.267, 10.905], [8.673, 8.107, 7.226], [3.147, 9.31, 7.982], [0.15, 7.333, 11.57], [5.959, 8.567, 12.346], [7.335, 9.103, 11.654], [3.262, 2.797, 5.718], [2.335, 5.307, 8.828], [7.379, 8.223, 10.276], [7.341, 0.23, 11.492], [6.874, 1.785, 11.437], [8.749, 8.847, 12.446], [0.245, 10.005, 6.318], [4.061, 3.166, 24.976], [3.394, 8.813, 12.703], [7.787, 2.679, 14.646], [1.619, 3.165, 25.036], [1.109, 10.122, 19.542], [2.769, 4.914, 24.61], [9.269, 8.414, 23.022], [3.68, 7.59, 18.716], [0.18, 6.664, 23.512], [9.31, 10.169, 24.972], [5.337, 6.762, 21.323], [10.469, 9.965, 21.356], [7.673, 7.429, 19.859], [5.196, 10.377, 21.384], [2.154, 1.177, 20.269], [9.309, 3.169, 24.974], [6.868, 3.166, 25.029], [2.768, 1.414, 24.61], [6.549, 1.417, 23.211], [0.192, 6.577, 21.273], [8.015, 4.916, 24.603], [4.503, 4.92, 20.867], [1.619, 10.163, 25.035], [0.182, 3.166, 23.506], [9.271, 1.422, 23.018], [2.455, 2.336, 18.276], [3.95, 1.501, 20.978], [9.97, 1.078, 19.37], [2.865, 2.998, 16.563], [3.013, 5.895, 19.813], [2.768, 8.413, 24.612], [4.318, 2.041, 19.026], [1.311, 4.761, 20.772], [5.43, 6.667, 23.502], [6.544, 4.917, 23.212], [8.015, 8.415, 24.604], [5.197, 8.937, 19.101], [7.919, 3.438, 16.361], [4.021, 1.417, 23.024], [8.796, 4.943, 19.024], [6.868, 6.667, 25.027], [4.061, 10.169, 24.981], [9.429, 8.102, 20.736], [4.02, 8.42, 23.025], [6.078, 8.626, 20.741], [8.018, 1.417, 24.601], [1.297, 1.415, 23.22], [0.184, 10.164, 23.505], [9.679, 2.969, 17.151], [9.615, 3.182, 19.172], [5.319, 3.032, 21.378], [5.431, 3.166, 23.503], [7.908, 2.367, 20.142], [10.491, 3.323, 21.242], [1.747, 0.475, 17.691], [1.295, 4.917, 23.224], [1.621, 6.664, 25.042], [4.064, 6.667, 24.978], [10.205, 8.634, 19.037], [6.869, 10.167, 25.03], [5.309, 6.696, 17.881], [5.866, 4.629, 19.428], [9.266, 4.922, 23.019], [4.017, 4.92, 23.022], [9.31, 6.666, 24.983], [1.114, 3.848, 18.938], [1.297, 8.41, 23.223], [8.868, 0.925, 21.039], [5.43, 10.167, 23.506], [7.03, 5.928, 18.533], [7.476, 5.392, 16.63], [6.546, 8.417, 23.213], [5.061, 1.278, 15.531], [2.521, 8.835, 19.768], [2.883, 3.607, 21.07], [6.187, 2.732, 19.28], [6.746, 2.384, 17.453], [0.59, 2.284, 14.788], [2.756, 7.878, 17.014], [2.269, 9.602, 16.457], [7.907, 10.044, 17.609], [0.273, 6.163, 17.12], [4.48, 5.412, 15.585], [7.857, 9.751, 20.813], [1.046, 2.037, 10.501]]}, "run_times": ["melt and quench of 2 cells with the learned potential PET-MAD, 64 runs (157 atoms): 2,923 to 5,324 s each on 4 vCPUs (AMD EPYC, Intel Xeon).", "r²SCAN relaxation, 126 runs (157 atoms): 111 to 1,093 s each on 16 vCPUs (AMD EPYC, Intel Xeon).", "HSE06 single point, 4 runs (157 atoms): 379 to 848 s each on 16 vCPUs (AMD EPYC, Intel Xeon)."]}